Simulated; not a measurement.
{"formula": "Ce(HCO2)(SO4)·H2O", "space_group": "P4_3", "property": "a calculation that gave no result", "of": {"calculation": "Bader's analysis"}, "method": {"name": "Bader's analysis, for the crystal as relaxed in r²SCAN+U (U = 1 eV on Ce)", "program": "dft"}, "notes": ["The remaining notes are on the crystal's structure and ground state.", "In our tests on UO₂, CeO₂ and CeF₃, the gap in r²SCAN+U was about 1 to 3 eV too narrow (against the measured gaps in Chen and Kaltsoyannis, J. Phys. Chem. C 126, 11426, 2022; Lukens et al., Chemical Science, 2023; and Itoh et al., Journal of Luminescence, 2009).", "r²SCAN+U can choose the wrong magnetic order, or give one to a crystal that really has none."], "caution": "The crystal's structure or ground state is in some doubt; see the notes after the results.", "structure": {"cell": {"a": 6.983, "c": 11.774}, "sites": [["Ce", "4a", 0.11, 0.3594, 0], ["H", "4a", 0.0098, 0.8434, 0.9582], ["H", "4a", 0.1743, 0.5952, 0.7734], ["H", "4a", 0.3745, 0.5373, 0.8188], ["C", "4a", 0.0961, 0.8496, 0.0359], ["S", "4a", 0.2502, 0.3865, 0.3087], ["O", "4a", 0.0117, 0.8538, 0.3239], ["O", "4a", 0.1298, 0.3396, 0.2096], ["O", "4a", 0.1309, 0.4626, 0.4009], ["O", "4a", 0.1403, 0.6968, 0.0856], ["O", "4a", 0.2113, 0.6541, 0.5993], ["O", "4a", 0.2426, 0.5621, 0.8424], ["O", "4a", 0.3943, 0.5345, 0.2767]], "relaxed_in": "r²SCAN+U (U = 1 eV on Ce)", "starting_structure": "a measured one from the Crystallography Open Database"}, "ground_state": {"method": "r²SCAN+U", "program": "dft", "energy_above_hull_meV_per_atom": 42, "magnetic_order": "ferromagnetic", "kind_of_order_is_decided_in_this_method": false}, "notes_on_the_results": {"notes": ["The DFT code has no result, since this run didn't finish.", "The remaining notes are on the crystal's structure and ground state.", "The magnetic order is undecided, since the lowest states are too close to rank with confidence."]}, "run_times": {"this_calculation": ["r²SCAN+U single point with Bader charges, stopped by an error, 3 runs (52 atoms, 64 k-points, spin-polarised): 5.0 to 6.5 min each on 16 vCPUs (AMD EPYC), summing to 17 min."]}}